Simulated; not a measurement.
{"formula": "Cr4(P4O13)(PO4)(P2O7)", "space_group": "P-1", "property": "band gap", "method": {"name": "HSE06, without phonons or spin–orbit coupling", "program": "dft", "known_error": "In our tests HSE06 and r²SCAN disagreed on which magnets are half-metals, as on Co₂MnSi and Co₂FeSi, and we have no test of one spin's gap against measurement."}, "notes": ["HSE06 exaggerates a metal's splitting of the spins, and can make a half-metal of one that really has no such gap, or no moments.", "The calculation keeps the crystal's symmetry, so it could miss a gap that needs orbitals or charges to order, or atoms to pair.", "The remaining notes are on the crystal's structure and ground state.", "r²SCAN+U can choose the wrong magnetic order, or give one to a crystal that really has none."], "caution": "The crystal's structure or ground state is in some doubt; see the notes after the results.", "values": {"band_gap_eV": 0.0, "gap_of_one_spin_eV": 5.4, "sizes_of_the_largest_moments_within_atomic_spheres_μB": {"Cr": 2.37}}, "structure": {"cell": {"a": 9.982, "b": 10.107, "c": 10.54, "alpha": 108.56, "beta": 111.5, "gamma": 104.89}, "sites": [["Cr", "2i", -0.001, 0.3937, 0.2414], ["Cr", "2i", 0.0115, 0.165, 0.3873], ["Cr", "2i", 0.4866, 0.3311, 0.9146], ["Cr", "2i", 0.498, 0.1109, 0.4233], ["P", "2i", 0.2331, 0.6781, 0.6141], ["P", "2i", 0.2397, 0.4668, 0.7429], ["P", "2i", 0.2496, 0.0422, 0.5526], ["P", "2i", 0.2507, 0.108, 0.9756], ["P", "2i", 0.2695, 0.2751, 0.2703], ["P", "2i", 0.3024, 0.5601, 0.2408], ["P", "2i", 0.3106, 0.8742, 0.0649], ["O", "2i", 0.1101, 0.0001, 0.822], ["O", "2i", 0.1194, 0.7173, 0.6746], ["O", "2i", 0.1231, 0.4815, 0.1654], ["O", "2i", 0.1311, 0.5021, 0.8031], ["O", "2i", 0.1338, 0.7802, 0.958], ["O", "2i", 0.1302, 0.9056, 0.5454], ["O", "2i", 0.1331, 0.2796, 0.3036], ["O", "2i", 0.1397, 0.5619, 0.4486], ["O", "2i", 0.1493, 0.0705, 0.4229], ["O", "2i", 0.1608, 0.3252, 0.5936], ["O", "2i", 0.1848, 0.1558, 0.0939], ["O", "2i", 0.3189, 0.6067, 0.7145], ["O", "2i", 0.3386, 0.1776, 0.7099], ["O", "2i", 0.349, 0.9341, 0.2305], ["O", "2i", 0.3553, 0.0255, 0.0357], ["O", "2i", 0.3516, 0.2571, 0.9936], ["O", "2i", 0.3555, 0.5733, 0.1284], ["O", "2i", 0.3632, 0.4395, 0.2938], ["O", "2i", 0.3665, 0.8225, 0.6556], ["O", "2i", 0.3751, 0.7099, 0.3818], ["O", "2i", 0.3721, 0.0004, 0.5077], ["O", "2i", 0.3844, 0.4756, 0.8729], ["O", "2i", 0.3819, 0.2329, 0.3678], ["O", "2i", 0.413, 0.7982, 0.0296]], "relaxed_in": "r²SCAN+U (U = 1 eV on Cr)", "starting_structure": "a calculated one from the Materials Project"}, "ground_state": {"method": "r²SCAN+U", "program": "dft", "energy_above_hull_meV_per_atom": 13, "band_gap_eV": 0.0, "magnetic_order": "ferromagnetic", "kind_of_order_is_decided_in_this_method": false}, "notes_on_the_results": {"notes": ["The bands touch, cross or nearly do, so any gap is under 0.05 eV.", "The band edges aren't followed once the gap has closed, so how far the bands overlap or have crossed is unknown.", "It is a half-metal in HSE06: the minority spin has a gap of 5.40 eV, with the Fermi level about 1.1 eV above the gap's lower edge.", "In r²SCAN+U it is a half-metal too.", "The remaining notes are on the crystal's structure and ground state.", "The magnetic order is undecided, since the lowest states are too close to rank with confidence.", "The ground state's Fermi level lies about 0.1 eV below a gap of about 2.4 eV, with 2 holes between them for every 70 atoms. A functional without exact exchange, or a high symmetry, can spread out a carrier that the real crystal traps.", "The crystal comes out as a metal with its U, which suits insulators: a U favours moments, and an order of charges or orbitals that would open a gap can be missed."]}, "run_times": {"this_property": ["HSE06 single point with band energies, 2 runs (70 atoms, 8 k-points, bands at 5 k-points, spin-polarised): 42 to 49 min each on 32 vCPUs.", "PBEsol+U single point, 2 runs (70 atoms, 8 k-points, spin-polarised): 35 to 55 s each on 4 vCPUs.", "PBEsol+U search for the lowest filling of the orbitals (70 atoms, 8 k-points, spin-polarised, light settings): 2.9 min on 4 vCPUs (AMD EPYC 9R45).", "Together these used 49 vCPU-hours."]}}